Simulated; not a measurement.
{"property": "how strain changes a hop's barrier", "host": "wurtzite BeO", "formula": "BeO", "defect": "an interstitial Hf", "symbol": "Hf_i", "method": "Plane-wave PAW DFT, in a supercell of 224 sites with one k-point away from Γ, Gaussian smearing of 0.01 eV and no symmetry, at 0 K and without vibrations, dispersion or spin–orbit coupling. The starts are the lowest form and the highest saddle of the lowest path for long-range travel that a search with elastic bands had found in r²SCAN, without strain and with an older build. r²SCAN relaxed the atoms to 0.005 eV/Å without strain, and to 0.01 at each strain of the series. The saddle, to twice those forces, came from a minimum-mode search that tested its curvature and order once but not its ends, and was mostly followed by relaxations across that mode and our own Newton steps along it. HSE06 and PBEsol each moved the atoms again, without strain. Each method has its own lattice and elastic constants, and its cutoff's middle is 570 eV in r²SCAN, 510 eV in HSE06 and 510 eV in PBEsol. Each relaxed cell was searched for lower electronic states. A strained one starts from the unstrained structure and magnetic order, so another form may come lower under strain. Dipoles come from the stress less the perfect supercell's, averaged over the defect's own symmetry. Charged formation energies have Kumagai and Oba's correction, with r²SCAN's static permittivity and its slope in the strain. Their dipoles take the band edge's own slope, in place of the program's estimated offset. A barrier is a plain difference of energies.", "known_error": "This kind missed its check against measurements. The main methods missed five measured migration volumes, all small, by 93% of their mean size on average. Only one was in a host with a gap, germanium, where r²SCAN has the right sign but over twice the size. No saddle's anisotropy was checked. A migration volume can depend on the supercell's size, mostly in oxides and Ge. In r²SCAN a larger supercell changed 13 of 77 migration volumes by over 10% and 0.5 Å³, with a median of 19% among those. Ten of them were among the 32 in oxides, and two among the five in Ge.", "definitions": "Strain and stress are positive in tension. The conventional cell's a lies along x and its b in the plane of x and y, and tensors are listed as xx, yy, zz, yz, xz and xy. The elastic dipole is minus the formation energy's slope in the strain, with the atoms' chemical potentials fixed. The relaxation volume is that energy's slope in the pressure, where 1 Å³ is 6.24 meV/GPa. It's the crystal's change of volume at a fixed number of sites. An atom's listed neighbours are only its nearest, and may leave out bonds that are over about a tenth longer. A charged defect's values depend on where its electrons go, and have the Fermi level tied to the valence band's top unless they name the conduction band. Where a strain splits either edge, dipoles and slopes take its mean. The barrier is the saddle's energy over the lowest form's, which needn't lie beside it, and leaves out the defect's formation. The migration dipole is the saddle's less the mean over the lowest form's orientations, and a positive migration volume means that pressure raises the barrier. Under biaxial strain the crystal is a film on the named plane with a free face, and under uniaxial stress a bar along the named direction with free sides, both by linear elasticity. Slopes are for the printed orientation under each equivalent plane or direction. The series takes at each sign the one that lowers the energy most, as if the defect could turn, and does so for the form and the saddle separately, so it gives the easiest copy of this hop, which needn't be enough for long-range travel. The barrier's slopes hold only while a strain splits the lowest form's orientations by less than kT.", "notes": ["In its lowest form the added Hf has taken a site of Be, and the lattice nearby has made room for the Be that it ousted.", "Another saddle on the path lay within 0.15 eV of this one, and could become the highest under strain.", "Another form lay within 0.15 eV of the lowest, and could fall below it under strain.", "Another path's top lay within 0.15 eV of this saddle, and could come lower under strain.", "This charge needn't be the stable one at a given Fermi level.", "Without strain, one such path runs only within one plane, or any equivalent one, and the search found none as low that spreads further."], "host_crystal": {"space_group": "P6_3mc", "a_b_c_Å": {"r²SCAN": [2.691, 2.691, 4.371], "HSE06": [2.684, 2.684, 4.357], "PBEsol": [2.692, 2.692, 4.371]}, "volume_per_atom_Å3": {"r²SCAN": 6.85, "HSE06": 6.8, "PBEsol": 6.86}, "bulk_modulus_GPa": {"r²SCAN": 225, "HSE06": 228, "PBEsol": 217}, "elastic_constants_in_r²SCAN_GPa": {"C11": 462, "C12": 125, "C13": 87, "C33": 501, "C44": 149, "C66": 168}, "band_gap_eV": {"r²SCAN": 8.56, "HSE06": 9.65, "PBEsol": 7.52}, "gap_under_pressure_meV_per_GPa": {"r²SCAN": 49.3, "HSE06": 50.0, "PBEsol": 48.1}}, "lowest_form": {"charge": 4, "net_spin_μB": 0, "structure_in_r²SCAN": {"point_group_within_0.1_Å": "1", "in_words": "One Hf has 4 O at 1.92 to 1.98 Å, 1 O at 2.32 Å and 2 Be at 2.72 Å, and lies 0.25 Å from a site of Be, which in the perfect crystal has 4 neighbours at a mean 1.65 Å. One Be lies between the sites, with 4 O at 1.59 to 1.76 Å. One Be lies between the sites, with 4 O at 1.52 to 1.68 Å and 2 Be at 2.03 to 2.09 Å. A site of Be, which in the perfect crystal has 4 neighbours at a mean 1.65 Å, is empty, with 4 O at 1.61 to 1.71 Å from its middle. A site of Be, which in the perfect crystal has 4 neighbours at a mean 1.65 Å, is empty, with 2 O at 1.57 to 1.58 Å and 2 O at 1.76 Å from its middle. In all, the count of empty sites is 2, and that of guests and atoms off their own sites 4. The host's other largest moves are O by 0.45 Å.", "nearest_atoms_Å": ["Be 0.45 -0.95 -0.93", "Hf 1.70 -1.61 1.80", "Be -0.94 1.60 -1.09", "Be -0.76 0.39 0.53", "O -0.91 3.10 -0.79", "O -0.95 1.48 1.60", "O 0.37 0.69 -0.69", "O -2.17 0.65 -0.66", "O 1.81 -1.67 -0.52", "O -0.95 -1.67 -0.74", "O 0.08 -0.62 1.47", "O -0.92 1.47 -2.76", "O 0.47 -0.91 -2.69", "O 1.79 -3.49 1.41", "O 3.37 -0.74 1.42", "O 1.78 -1.65 3.78", "Be -0.91 3.20 -2.44", "Be 1.80 -3.37 -0.27", "Be 3.27 -0.82 -0.27"]}, "Bader_charges_and_volumes_in_r²SCAN": "Hf +2.62 e and 10.0 Å³; Be +1.76 e and 1.3 Å³; Be +1.75 e and 1.3 Å³; the perfect host's Be +1.76 e and 1.4 Å³; the perfect host's O -1.76 e and 12.3 Å³", "elastic_dipole_eV": {"r²SCAN": [30.5, 32.9, 49.7, 1.1, -1.1, -0.2], "HSE06": [31.0, 33.4, 49.3, 1.0, -1.1, -0.3], "PBEsol": [29.1, 31.2, 48.2, 0.9, -0.8, -0.4]}, "relaxation_volume_Å3": {"r²SCAN": 26.9, "HSE06": 26.7, "PBEsol": 26.6}, "relaxation_volume_with_the_Fermi_level_at_the_conduction_band_Å3": {"r²SCAN": 58.5, "HSE06": 58.7, "PBEsol": 57.4}}, "saddle": {"charge": 4, "net_spin_μB": 0, "structure_in_r²SCAN": {"point_group_within_0.1_Å": "1", "in_words": "One Hf lies between the sites, with 3 O at 1.89 to 1.98 Å, 2 O at 2.17 Å, 2 O at 2.37 to 2.40 Å and 5 Be at 2.44 to 2.56 Å. One Be lies between the sites, with 4 O at 1.55 to 1.75 Å. One Be lies between the sites, with 3 O at 1.52 to 1.65 Å. A site of Be, which in the perfect crystal has 4 neighbours at a mean 1.65 Å, is empty, with 3 O at 1.57 to 1.71 Å and 1 O at 1.91 Å from its middle. A site of Be, which in the perfect crystal has 4 neighbours at a mean 1.65 Å, is empty, with 1 O at 1.36 Å, 2 O at 1.86 to 1.94 Å and 1 O at 2.13 Å from its middle. A site of Be, which in the perfect crystal has 4 neighbours at a mean 1.65 Å, is empty, with 4 O at 1.53 to 1.73 Å from its middle. In all, the count of empty sites is 4, and that of guests and atoms off their own sites 5. The host's other largest moves are Be by 0.67 Å, Be by 0.63 Å, O by 0.48 Å and O by 0.34 Å.", "nearest_atoms_Å": ["Be -2.08 0.31 -1.69", "Hf 0.12 -0.89 1.89", "Be -0.75 0.64 0.03", "Be 0.68 0.37 -1.70", "Be 2.09 -0.29 0.37", "O -1.80 0.30 1.08", "O 0.76 0.54 0.70", "O -3.40 -0.45 -1.44", "O -0.69 -0.35 -1.23", "O 0.66 1.96 -1.45", "O -1.99 1.89 -1.39", "O 1.91 -1.92 0.72", "O 2.05 -0.42 -1.34", "O -2.05 0.36 -3.44", "O 1.83 -0.40 3.12", "O -0.75 -0.39 3.50", "O -0.69 -2.24 0.69", "O 0.58 -2.65 3.07", "Be 0.70 -2.98 0.78", "Be -0.79 -2.09 3.84"]}, "Bader_charges_and_volumes_in_r²SCAN": "Hf +2.61 e and 9.2 Å³; Be +1.75 e and 1.3 Å³; Be +1.76 e and 1.4 Å³", "elastic_dipole_eV": {"r²SCAN": [19.6, 30.2, 68.7, 3.9, -9.0, 5.2], "HSE06": [19.8, 30.6, 68.0, 3.9, -9.1, 5.3], "PBEsol": [19.3, 28.6, 65.3, 3.9, -8.7, 5.1]}, "relaxation_volume_Å3": {"r²SCAN": 28.2, "HSE06": 27.8, "PBEsol": 27.8}, "relaxation_volume_with_the_Fermi_level_at_the_conduction_band_Å3": {"r²SCAN": 59.8, "HSE06": 59.8, "PBEsol": 58.6}}, "hop": {"largest_moves_between_its_ends": "Be by (1.4, 1.6, 0.2) Å, Hf by (-0.9, 0.7, -0.8) Å and Be by (1.0, -0.4, 0.7) Å", "barrier_eV": {"r²SCAN": 2.13, "HSE06": 2.11, "PBEsol": 2.01}, "migration_dipole_eV": {"r²SCAN": [-11.9, -1.3, 19.1, 3.9, -9.0, 5.2], "HSE06": [-12.2, -1.4, 18.8, 3.9, -9.1, 5.3], "PBEsol": [-10.7, -1.4, 17.3, 3.9, -8.7, 5.1]}, "migration_volume_Å3": {"r²SCAN": 1.4, "HSE06": 1.2, "PBEsol": 1.3}, "slopes_of_the_barrier": {"meV_per_%_of_biaxial_strain": {"(0 0 1)": {"r²SCAN": 198, "HSE06": 204, "PBEsol": 186}}, "meV_per_%_of_strain_under_uniaxial_stress": {"[1 0 0]": {"r²SCAN": 141, "HSE06": 144, "PBEsol": 127}, "[1 1 0]": {"r²SCAN": -14, "HSE06": -15, "PBEsol": -15}, "[0 1 0]": {"r²SCAN": 97, "HSE06": 101, "PBEsol": 95}}}, "classical_rates_with_an_assumed_prefactor_of_1e13_per_s": {"at_400_°C": {"log10_of_hops_per_s": {"r²SCAN": -2.9, "HSE06": -2.8, "PBEsol": -2.0}, "factor_at_1_GPa_of_pressure": {"r²SCAN": 0.86, "HSE06": 0.88, "PBEsol": 0.87}, "range_of_the_methods_in_decades": 0.9}}}, "agreement_of_the_methods": "Each of the defect's volumes and slopes has 3 methods. Of the 9 that aren't close to zero, they agree on every sign, and their range is a median 6% of the largest size.", "series_in_r²SCAN": {"hydrostatic_pressure": {"volume_change_%": [-1.5, 0.0, 1.5], "pressure_GPa": [3.47, 0.0, -3.27], "lowest_form": {"mean_distance_from_Hf_to_its_4_nearest_O_Å": [1.929, 1.936, 1.945]}, "saddle": {"mean_distance_from_Hf_to_its_3_nearest_O_Å": [1.941, 1.947, 1.952]}, "barrier_eV": [2.156, 2.127, 2.1]}, "biaxial_strain_on_(0 0 1)": {"strain_%": [-2.0, -1.0, 0.0, 1.0, 2.0], "stress_GPa": [-12.19, -5.82, 0.0, 5.32, 10.16], "volume_change_per_unit_strain": 1.65, "lowest_form": {"mean_distance_from_Hf_to_its_4_nearest_O_Å": [1.918, 1.928, 1.936, 1.943, 1.951]}, "saddle": {"mean_distance_from_Hf_to_its_3_nearest_O_Å": [1.941, 1.944, 1.947, 1.951, 1.956]}, "barrier_eV": [1.694, 1.919, 2.127, 2.314, 2.476]}, "uniaxial_stress_along_[1 0 0]_unless_another_is_named": {"strain_%": [-1.0, 0.0, 1.0], "stress_GPa": [-4.33, 0.0, 4.08], "volume_change_per_unit_strain": 0.62, "lowest_form": {"direction": ["[1 0 0]", null, "[0 1 0]"], "mean_distance_from_Hf_to_its_4_nearest_O_Å": [1.934, 1.936, 1.939]}, "saddle": {"direction": ["[1 0 0]", null, "[1 1 0]"], "mean_distance_from_Hf_to_its_3_nearest_O_Å": [1.947, 1.947, 1.95]}, "barrier_eV": [2.003, 2.127, 2.121]}}, "run_times": ["r²SCAN relaxation and search for lower states of the perfect supercell, in the DFT code (224 atoms): 176 s on 8 vCPUs (AMD EPYC).", "r²SCAN relaxation and search for lower states, in the DFT code (225 atoms): 201 s on 8 vCPUs (AMD EPYC 9755).", "r²SCAN relaxations and searches for lower states under strain of the perfect supercell, in the DFT code, 5 runs (224 atoms): 192 to 613 s each on 8 vCPUs (AMD EPYC).", "r²SCAN relaxations and searches for lower states under strain, in the DFT code (225 atoms): 1,300 s on 8 vCPUs (AMD EPYC 9755).", "r²SCAN saddle search and search for lower states, in the DFT code (225 atoms): 860 s on 8 vCPUs (AMD EPYC 9755).", "r²SCAN saddle searches and searches for lower states under strain, in the DFT code (225 atoms): 1,407 s on 8 vCPUs (AMD EPYC 9755).", "HSE06 relaxation and search for lower states of the perfect supercell, in the DFT code (224 atoms): 24 s on one H200.", "HSE06 relaxation and search for lower states, in the DFT code (225 atoms): 25 s on one H100.", "HSE06 saddle search and search for lower states, in the DFT code (225 atoms): 30 s on one H100.", "PBEsol relaxation and search for lower states of the perfect supercell, in the DFT code (224 atoms): 72 s on 8 vCPUs (AMD EPYC).", "PBEsol relaxation and search for lower states, in the DFT code (225 atoms): 117 s on 8 vCPUs (AMD EPYC 9755).", "PBEsol saddle search and search for lower states, in the DFT code (225 atoms): 158 s on 8 vCPUs (AMD EPYC 9755)."]}